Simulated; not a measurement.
{"formula": "GdYO2", "space_group": "P6_3/mmc", "property": "plasma frequency and Fermi velocity", "method": {"name": "r²SCAN", "program": "The DFT code and BoltzTraP2 26.3.1", "known_error": "In our tests on 28 metals, its plasma frequencies missed the measured ones by 13% in the median and were mostly too high, most of all in the magnets Fe and FeSn, at 1.7 and 2.6 times the measured."}, "notes": ["BoltzTraP2 interpolated the bands from 574 irreducible k-points. The sums over the Fermi surface are at 300 K, without spin–orbit coupling, averaged over magnetic domains. The plasma frequency is Drude's, unscreened. All electrons are taken to have one mean free path λ, which isn't calculated. Correlations that make electrons heavier are left out.", "These are the figures of the magnetic order that is given, and can change much with that order.", "The remaining notes are on the crystal's structure and ground state.", "Without a U, r²SCAN can turn an insulating oxide or halide with moments into a metal.", "r²SCAN can choose the wrong magnetic order in a metal."], "caution": "Some of these results are doubtful; see the notes after them.", "values": {"plasma_frequency_eV": 0.75, "rms_fermi_velocity_1e5_m_per_s": 2.3, "resistivity_times_mean_free_path_1e-16_ohm_m2": 221, "lowest_plasma_frequency_eV": 0.17, "highest_plasma_frequency_eV": 0.91, "resistivity_times_mean_free_path_along_best_axis_1e-16_ohm_m2": 151, "resistivity_times_mean_free_path_along_worst_axis_1e-16_ohm_m2": null}, "structure": {"cell": {"a": 3.594, "c": 13.1}, "sites": [["Gd", "2c", "1/3", "2/3", 0.25], ["Y", "2a", 0, 0, 0], ["O", "4f", "1/3", "2/3", 0.0794]], "relaxed_in": "r²SCAN", "starting_structure": "a calculated one from the Materials Project"}, "ground_state": {"method": "r²SCAN", "program": "dft", "energy_above_hull_meV_per_atom": 98, "magnetic_order": "antiferromagnetic"}, "notes_on_the_results": {"notes": ["The plasma frequency is 0.91 eV in the ab plane and 0.17 along c, with a root mean square of 0.75. On their own k-mesh, these sums have 0.074 states per eV and atom at the Fermi level.", "The resistivity times λ is 151 × 10⁻¹⁶ Ω m² in the ab plane and 2800 along c, with a harmonic mean of 221. A product of over 999 isn't given as a value, since it is only rough, and the k-mesh's noise can make it far too low.", "A plasma frequency under 0.2 eV may be mostly the k-mesh's noise.", "In this method it has few carriers, whose number rests on a slight overlap of the bands, so these figures are only rough."]}, "run_times": {"this_property": ["r²SCAN single point with band energies, 6 runs (16 atoms, 392 k-points, spin-polarised): from 91 s (bands at 95 k-points) to 2.4 min (bands at 320 k-points) on 16 vCPUs (AMD EPYC), summing to 11 min.", "BoltzTraP2, band interpolation and Boltzmann transport, 3 runs (16 atoms, 11 bands): from 2 s (95 irreducible k-points) to 3 s (574 irreducible k-points) on 4 vCPUs (Intel Xeon), summing to 8 s.", "Together these used 3.0 vCPU-hours."]}}